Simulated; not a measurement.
{"formula": "La2ZnSi", "space_group": "Fm-3m", "property": "optical response and colour of a metal", "method": {"name": "r²SCAN", "program": "dft", "known_error": "In our tests on 21 metals, its reflectance near 633 nm missed the measured one by 4 percentage points in the median, but by 19 to 28 in copper, TiN and AuAl₂, and in an earlier test by 38 in VN."}, "notes": ["The spectrum is that of independent particles, without local fields or spin–orbit coupling. The free electrons' damping isn't calculated, but taken as 0.1 eV. The transitions between bands are smeared by 0.1 eV, and their lifetimes, which would smooth peaks and dips, are left out.", "A reflectance is a flat surface's at normal incidence, and the colour is that of its mirror reflection in daylight. They and ε are means over polarisations. The film is free-standing and has that mean ε, and the sunlight is AM1.5G. The sphere is far smaller than the wavelength, and a value for a range is a mean over photon energy. The dip is the lowest clear local minimum from 390 to 750 nm, and its place is only rough.", "r²SCAN misplaces the f levels of La, so the transitions from or to them are unreliable.", "The lowest plasmon is taken as the first energy at which ε₁ rises through zero with an ε₂ under 2, or under 5 if that zero is sharp. The strongest peak of energy loss can lie far higher. Over 8 eV ε₁ often grazes zero, so the plasmon can be many eV wide, and another zero could have counted. Its energy hasn't been tested against measurement."], "structure": {"cell": {"a": 7.446}, "sites": [["La", "8c", 0.25, 0.25, 0.25], ["Zn", "4a", 0, 0, 0], ["Si", "4b", 0.5, 0.5, 0.5]], "relaxed_in": "r²SCAN", "starting_structure": "a calculated one from the Alexandria database"}, "values": {"unscreened_plasma_energy_of_free_electrons_eV": 3.82, "lowest_plasmon_eV": 12.65, "interband_onset_eV": null, "reflectance_percent": {"450 nm": 62, "550 nm": 54, "633 nm": 51, "650 nm": 52}, "permittivity_at_633_nm": {"ε1": 2.1, "ε2": 19}, "dip_in_reflectance": {"wavelength_nm": 620, "reflectance_percent": 51}, "interband_ε2": {"0.5 eV": 15, "0.75 eV": 37, "1 eV": 29, "1.25 eV": 51, "1.5 eV": 24, "2 eV": 19, "3 eV": 11, "5 eV": 5.4}, "colour_CIELAB": {"L*": 79, "a*": -2, "b*": -6, "C*": 6}, "sunlight_absorbed_by_an_opaque_piece_percent": 41, "daylight_through_a_10_nm_film_percent": 20, "absorption_of_a_small_sphere_in_water_um2_per_um3": {"400 to 700 nm": 15, "700 to 1350 nm": 4.7}, "mean_interband_ε2_from_800_to_2500_nm": 34}, "ground_state": {"method": "r²SCAN", "program": "dft", "energy_above_hull_meV_per_atom": 112, "magnetic_order": "none"}, "notes_on_the_results": {"notes": ["The mean ε₁ first rises through zero at 0.51 eV, but with an ε₂ of 27 that is too damped to count as a plasmon. The lowest zero that is sharp, or has little loss, is the plasmon at 12.65 eV.", "Up to 8 eV, the mean ε₂ of the transitions between bands has local peaks of 53 at 1.3 eV, 24 at 2.4 eV and 8.0 at 5.4 eV. It is already over 1 at 0.3 eV, the lowest energy that is looked at, so no onset is given. A clear window, in which it stays under 1 just above the plasmon, is looked for only where the plasmon lies under 5 eV.", "Between 0.5 and 5 eV, a small sphere of it in water absorbs with its most prominent peak at 4.65 eV, where its cross-section for each volume is 86 μm² per μm³ and ε is −1.9 + 5.3i. The sphere's plasmon needs ε₁ near −3.5 and a small ε₂.", "The remaining notes are on the crystal's structure and ground state.", "Another structure of this formula, one from Alexandria in space group P2_1/m, lies 98 meV per atom below the crystal."]}, "run_times": {"this_property": ["r²SCAN single point with independent-particle optics (4 atoms, 8×8×8 k-mesh, 74 bands, k·p interpolation between the k-points): 25 s on 4 vCPUs (Intel Xeon)."]}}